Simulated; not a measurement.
{"formula": "CuSO4", "space_group": "P-1", "property": "relaxed structure and formation energy", "method": {"name": "r²SCAN", "program": "dft", "known_error": "On oxides and halides in our tests, it missed measured formation enthalpies by 0.07 eV per atom and volumes by 1% on average. Its competing phases and elements may have used any of our builds. Put on one zero, their energies agreed within 0.13 meV per atom in nine of ten, but about one magnetic run in fifty ended in another state."}, "notes": ["The hull is built from a list of measured and predicted phases of these elements, in the same method. Most of those were relaxed by a learned potential and then loosely by DFT, which in a few left the potential's cell as it was.", "In our tests the cohesive energies of 22 transition metals missed by 0.4 eV per atom on average, and a compound carries its elements' errors in proportion.", "A label such as Cu1 counts that element's sites, in the structure's order.", "The formation energy is relative to fcc Cu, orthorhombic S₈ and O₂ molecules.", "Its gap is called direct or indirect in the zone of the magnetic cell, which is twice as large as the crystal's primitive cell and folds its bands.", "r²SCAN can choose the wrong magnetic order, or give one to a crystal that really has none."], "caution": "Some of these results are doubtful; see the notes after them.", "structure": {"cell": {"a": 4.805, "b": 4.64, "c": 7.391, "alpha": 84.8, "beta": 69.92, "gamma": 75.13}, "sites": [["Cu", "1a", 0, 0, 0], ["Cu", "1h", 0.5, 0.5, 0.5], ["S", "2i", 0.159, 0.413, 0.2329], ["O", "2i", -0.0784, 0.3089, 0.3931], ["O", "2i", -0.0612, 0.2613, 0.7907], ["O", "2i", 0.2251, 0.2561, 0.0523], ["O", "2i", 0.4467, 0.3374, 0.2809]], "relaxed_in": "r²SCAN", "before_relaxation": {"source": "a calculated one from the Open Quantum Materials Database", "space_group": "P-1", "cell": {"a": 4.45, "b": 4.545, "c": 7.706, "alpha": 79.53, "beta": 76.06, "gamma": 62.73}, "sites": [["Cu", "1a", 0, 0, 0], ["Cu", "1h", 0.5, 0.5, 0.5], ["S", "2i", 0.154, 0.3862, 0.2506], ["O", "2i", 0.0092, 0.2552, 0.4241], ["O", "2i", 0.0978, 0.271, 0.7876], ["O", "2i", 0.2462, 0.1743, 0.1067], ["O", "2i", 0.4848, 0.3828, 0.2699]]}}, "values": {"formation_energy_eV_per_atom": -1.201, "energy_above_hull_meV_per_atom": 18, "cohesive_energy_eV_per_atom": 4.24, "band_gap_eV": 1.53, "gap_is_direct": false, "least_direct_gap_eV": 1.55, "density_g_per_cm3": 3.54, "volume_Å3_per_atom": 12.47, "magnetic_order": "antiferromagnetic", "kind_of_order_is_decided_in_this_method": true, "net_moment_μB_per_formula_unit": 0.0, "dimensions_of_bonding": 3, "is_polar": false, "nearest_neighbours_Å": {"S–O": 1.48, "Cu–O": 1.9}, "neighbours": {"Cu1 and Cu2": "4 O at 1.90 to 1.97 Å [CuO₄ square, angles 87 to 93°]", "S": "4 O (3 at 1.48 and 1 at 1.49 Å)", "O1, O2, O3 and O4": "1 S at 1.48 to 1.49 Å and 1 Cu at 1.90 to 1.97 Å (S–O–Cu 125 to 135°)"}, "lowest_mixture_of_other_formulas": [{"formula": "CuS2O7", "space_group": "P-1", "share_of_atoms": 0.556, "formation_energy_eV_per_atom": -1.213, "structure_is_by_analogy": true}, {"formula": "Cu2O(SO4)", "space_group": "C2/m", "share_of_atoms": 0.444, "formation_energy_eV_per_atom": -1.089, "structure_is_from": "the Materials Project"}], "energy_above_that_mixture_meV_per_atom": -43}, "measured": ["Measured on CuSO4 (Pnma): cohesive energy 2385.2 kJ/mol (298 K).", "Measured on CuSO4 (Pnma): cohesive energy 4.1201 eV per atom (standard enthalpy of atomisation at 298 K).", "Measured on CuSO4 (Pnma): cohesive energy 2385.2 kJ/mol (298.15 K, atomisation enthalpy at 298 K).", "Measured on CuSO4 (chalcocyanite, Pnma): density 3.902 g/cm³ (synthetic, from X-ray cell).", "Measured on CuSO4 (Pnma): formation enthalpy -769.86 kJ/mol, or -1.3298 eV/atom (298 K).", "Measured on CuSO4 (chalcocyanite, Pnma): formation enthalpy -184.36 kcal/mol, or -1.3324 eV/atom.", "Measured on CuSO4 (chalcocyanite, Pnma): formation enthalpy -771.4 kJ/mol (298.15 K).", "Measured on CuSO4 (Pnma): volume 11.30 Å³/atom (diffraction).", "Measured on CuSO4 (Pnma): volume 11.36 Å³/atom (diffraction)."], "notes_on_the_results": {"notes": ["DFT reaches this structure both by itself and after a learned potential has taken the relaxation's first steps. No distortion of lower symmetry was looked for, except any that an order of spins or orbitals brings, so the crystal may be unstable against one.", "The crystal's relaxation moved far from the starting structure.", "Through its 4 O, each Cu shares corners with 4 S. Through its 4 O, S shares corners with 4 Cu.", "The crystal lies 18 meV per atom above another structure of this formula, a measured one (COD 9009830) in space group Pnma. That structure has a formation energy of −1.219 eV per atom and 11.3 Å³ per atom, and is listed with 24 atoms in its primitive cell. On its own mesh of k-points, that structure's gap is 1.1 eV in r²SCAN (a full calculation may find another magnetic order, and a gap that differs by about 1 eV).", "Without a U, the gap in r²SCAN of a compound with moments on an open d shell can be several times too narrow."]}, "run_times": {"relaxation_and_ground_state": ["The learned potential PET-MAD, first guess at the structure, which DFT may not use (12 atoms): 14 s on 4 vCPUs (AMD EPYC).", "r²SCAN single point, 8 runs (12 atoms): from 6 s (48 k-points, spin-polarised, light settings) to 27 s (75 k-points, spin-polarised) on 4 vCPUs, summing to 93 s.", "r²SCAN single point, 21 runs (spin-polarised): from 6 s (24 atoms, 24 k-points, light settings) to 45 s (24 atoms, 160 k-points) on 16 vCPUs (Intel Xeon), summing to 5.4 min.", "r²SCAN relaxation, 4 runs (12 atoms, 75 k-points, spin-polarised): from 12 s (2 steps) to 36 s (12 steps) on 16 vCPUs (Intel Xeon), summing to 94 s.", "r²SCAN single point with band energies, 3 runs (24 atoms, 160 k-points, spin-polarised): from 37 s (bands at 30 k-points) to 1.8 min (bands at 170 k-points) on 16 vCPUs (Intel Xeon), summing to 3.1 min.", "Together these used 2.8 vCPU-hours."]}}